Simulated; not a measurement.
{"material": "amorphous Y₂O₃", "defect": "interstitial N", "method": "These results are calculated by density functional theory, in the hybrid HSE06 unless a key names another functional. The film is modelled by 6 periodic cells, with no surface, which were chosen from 12 for a low energy and a wide gap. First the learned potential PET-MAD-S 1.6 quenched them from the melt at about 600 K/ps, with springs to keep hot anions from pairing. r²SCAN then aged each by keeping whichever of over 100 local disturbances lowered it, and r²SCAN+rVV10 relaxed it to zero stress. Plain r²SCAN then relaxed its atoms once more. Each site is a random hollow of a cell. The film only relaxes about the defect, and isn't melted or annealed with it, so an impurity that was there during growth may be bonded otherwise. The search can move the defect by a bond or more, and to another place at each charge. Our plane-wave PAW DFT code relaxed each charge at fixed volume and spin, first in r²SCAN (500 eV) from distorted starts and from the neighbouring charges' structures, and then in HSE06 (450 eV) from the best of those, at the k-point (¼, ¼, ¼), with Γ too for the band edges. Spin–orbit coupling and zero-point motion are left out. Charged cells have Kumagai and Oba's correction, and vertical levels that of Gake et al., both in our own code, with the film's dielectric constants from perturbation theory in r²SCAN, at Γ in one to three of its cells.", "known_error": "In our tests, mostly on vacancies, H and main-group guests in oxides and nitrides, a site's thermodynamic level in HSE06 moved by 0.05 eV in VASP at the same structures (root mean square), by 0.2 in a cell four times as large, and by 0.2 with 60% more starts, which moved a mean of six sites by 0.1. Most hardly moved, and a few by 1 eV or more. Those starts moved HSE06's vertical levels by 0.4 eV, and formation energies in both HSE06 and r²SCAN by 0.2, apart from two sites in Si₃N₄. Where we compared them, HSE06's gaps of such cells lay from about 1.5 eV under measured ones (SiO₂ and AlN) to about 1 over (Nb₂O₅), so whether a level near an edge is in a real film's gap isn't settled.", "check_against_measurements": "In HSE06, eleven vertical levels in amorphous oxides were 0.9 eV from measured absorption, photoemission and detrapping energies (root mean square), which misses our bar of 0.6, though an absorption also has the attraction that these leave out. The error in a change was 1.2 eV, against 2.1 for predicting none. HSE06's thermodynamic levels in two silicate glasses failed against redox potentials in melts: under 80% of pairs were in order, and changes were worse than predicting none. A melt compensates each charge and these cells don't, and the errors follow the defect's charge, by about 1 eV for each unit.", "definitions": "A level is the Fermi level at which two relaxed charges are equal in energy, whatever barrier lies between them. A vertical level keeps the atoms of its first charge, and has no attraction between electron and hole. Each method's edges are its own highest filled and lowest empty levels of the same cell with nothing added. They can be tail states, and they and the film's own traps can lie on the miscoordinated atoms that a fast quench leaves. U is the level at which a charge gains an electron less that at which it loses one. It is given only at sites where every carrier is on or beside the defect, so its mean needn't be the difference of the mean levels. A carrier counts as spread if under about half of it lies in a sphere of 15 atoms' volume. So small a cell can't hold a shallow, hydrogen-like state. A state with no unpaired electron is spin-restricted. Each method has its own state of each charge, which is the lowest that it found, except that one with a spread carrier has to be 0.7 eV lower to count, and one with a carrier trapped elsewhere 0.5 eV. Charges that weren't tried can be lower, as the film itself can trap further carriers. A bond is any contact within 0.45 Å of the covalent radii's sum that no third atom bridges at over 80°. Formation energies have the Fermi level at the method's own valence edge, and exchange atoms with N₂ molecules. They leave out what the glass itself gained, where undoing the defect shows a gain. An atom's spin or share is that in its Voronoi cell.", "charges_tried": ["+1", "0", "−1", "−2", "−3"], "site": "3 of 6", "place_angstrom": [7.22, 8.11, 7.77], "the_host_cells_atoms_by_number_of_bonds_in_r2scan": {"O": {"3": 8, "4": 50, "5": 5}, "Y": {"5": 8, "6": 29, "7": 5}}, "structure_before_relaxing_made_from_the_r2scan_host": {"lattice_angstrom": [[11.461, 0.265, 0.094], [0.265, 11.883, 0.125], [0.094, 0.125, 11.383]], "positions_angstrom": {"O1": [6.71, 1.31, 3.44], "O2": [4.58, 6.41, 10.09], "O3": [4.72, 5.18, 1.33], "O4": [3.62, 2.58, 8.12], "O5": [1.41, 2.02, 0.9], "O6": [9.84, 6.15, 3.15], "O7": [6.94, 0.76, 10.71], "O8": [3.59, 11.79, 5.67], "O9": [6.37, 10.37, 5.08], "O10": [2.15, 11.18, 8.25], "O11": [0.48, 10.54, 5.51], "O12": [2.15, 4.86, 11.24], "O13": [4.15, 1.92, 2.2], "O14": [1.6, 4.61, 2.91], "O15": [4.21, 11.12, 2.87], "O16": [2.88, 2.6, 5.21], "O17": [5.67, 2.54, 5.7], "O18": [8.7, 9.06, 3.64], "O19": [7.42, 6.36, 9.62], "O20": [11.04, 9.71, 8.73], "O21": [11.28, 8.02, 6.42], "O22": [7.31, 3.06, 0.83], "O23": [10.63, 5.05, 0.71], "O24": [3.86, 7.91, 2.62], "O25": [1.41, 9.98, 10.68], "O26": [9.98, 2.4, 0.68], "O27": [8.78, 3.75, 6.61], "O28": [8.49, 0.6, 5.7], "O29": [8.32, 6.71, 6.5], "O30": [1.1, 4.23, 8.65], "O31": [-0.27, 1.74, 9.38], "O32": [0.36, 8.18, 3.08], "O33": [2.91, 9.12, 5.62], "O34": [4.68, 5.31, 4.42], "O35": [1.42, 7.47, 0.61], "O36": [7.16, 11.08, 1.8], "O37": [1.02, 0.93, 3.74], "O38": [6.87, 3.22, 9.31], "O39": [7.2, 8.75, 0.53], "O40": [5.21, 5.1, 7.82], "O41": [10.17, 2.69, 3.69], "O42": [10.24, 11.42, 3.48], "O43": [10.7, 6.84, 9.01], "O44": [4.76, 9.11, 8.6], "O45": [5.89, 11.78, 7.91], "O46": [9.0, 0.25, 9.08], "O47": [8.81, 9.64, 6.3], "O48": [10.35, 11.24, 0.39], "O49": [10.15, 7.96, 0.41], "O50": [6.57, 7.58, 3.22], "O51": [7.8, 4.4, 3.88], "O52": [0.31, 1.78, 6.39], "O53": [4.58, 9.03, 11.45], "O54": [4.51, 3.21, 10.85], "O55": [9.44, 4.22, 9.52], "O56": [1.48, 11.01, 1.97], "O57": [2.05, 7.65, 8.48], "O58": [11.37, 4.82, 5.98], "O59": [4.24, 12.1, 10.81], "O60": [2.87, 5.96, 6.44], "O61": [7.75, 5.72, 1.06], "O62": [5.25, 7.91, 6.1], "O63": [7.92, 9.5, 9.15], "Y64": [11.04, 1.03, 2.0], "Y65": [9.46, 8.31, 7.87], "Y66": [5.46, 9.4, 2.04], "Y67": [8.03, 11.24, 3.84], "Y68": [7.23, 8.31, 5.23], "Y69": [8.01, 11.31, 7.62], "Y70": [7.66, 2.53, 5.04], "Y71": [4.81, 10.2, 6.58], "Y72": [10.77, 3.45, 7.81], "Y73": [10.59, 9.27, 4.7], "Y74": [9.08, 3.98, 2.0], "Y75": [9.42, 5.37, 5.15], "Y76": [1.3, 9.39, 7.14], "Y77": [3.5, 6.97, 0.63], "Y78": [10.61, 0.78, 5.13], "Y79": [6.14, 5.49, 2.93], "Y80": [0.55, 7.94, 10.06], "Y81": [7.42, 4.87, 7.98], "Y82": [0.34, 3.37, 10.84], "Y83": [11.73, 9.68, 1.36], "Y84": [3.05, 3.69, 1.46], "Y85": [4.22, 4.07, 6.13], "Y86": [2.85, 0.4, 1.17], "Y87": [11.43, 11.69, 9.73], "Y88": [4.18, 7.09, 7.9], "Y89": [8.35, 10.78, 11.15], "Y90": [3.31, 4.37, 9.44], "Y91": [0.86, 6.01, 7.26], "Y92": [8.53, 7.68, 1.98], "Y93": [6.23, 4.71, 11.03], "Y94": [2.33, 1.22, 7.0], "Y95": [0.31, 6.13, 2.0], "Y96": [6.3, 8.26, 10.08], "Y97": [3.45, 10.3, 9.93], "Y98": [6.14, 1.29, 1.32], "Y99": [5.28, 1.55, 9.31], "Y100": [0.92, 3.1, 4.39], "Y101": [3.65, 7.23, 4.65], "Y102": [4.55, 1.22, 4.29], "Y103": [9.39, 6.13, 10.63], "Y104": [8.68, 2.21, 10.31], "Y105": [2.3, 10.75, 4.1], "N106": [7.22, 8.11, 7.77]}}, "gap_in_hse06_ev": 5.29, "gap_in_r2scan_ev": 4.3, "levels": [{"charges": "+1/0", "above_valence_edge_in_hse06_ev": 1.87, "below_conduction_edge_in_hse06_ev": 3.43, "above_valence_edge_in_r2scan_ev": 1.13}, {"charges": "0/−1", "above_valence_edge_in_hse06_ev": 2.53, "below_conduction_edge_in_hse06_ev": 2.76, "above_valence_edge_in_r2scan_ev": 1.71}, {"charges": "−1/−2", "above_valence_edge_in_hse06_ev": 3.56, "below_conduction_edge_in_hse06_ev": 1.74, "above_valence_edge_in_r2scan_ev": 2.61}, {"charges": "−2/−3", "above_valence_edge_in_hse06_ev": 3.14, "below_conduction_edge_in_hse06_ev": 2.15, "above_valence_edge_in_r2scan_ev": 2.26}, {"charges": "−1/−3", "above_valence_edge_in_hse06_ev": 3.35, "below_conduction_edge_in_hse06_ev": 1.95, "above_valence_edge_in_r2scan_ev": 2.44}], "vertical_levels": [{"from_charge": "+1", "to_charge": "0", "above_valence_edge_in_hse06_ev": 3.71, "below_conduction_edge_in_hse06_ev": 1.58}, {"from_charge": "0", "to_charge": "+1", "above_valence_edge_in_hse06_ev": 0.51, "below_conduction_edge_in_hse06_ev": 4.78}, {"from_charge": "0", "to_charge": "−1", "above_valence_edge_in_hse06_ev": 4.0, "below_conduction_edge_in_hse06_ev": 1.29}, {"from_charge": "−1", "to_charge": "0", "above_valence_edge_in_hse06_ev": 1.07, "below_conduction_edge_in_hse06_ev": 4.22}, {"from_charge": "−2", "to_charge": "−1", "above_valence_edge_in_hse06_ev": 1.16, "below_conduction_edge_in_hse06_ev": 4.13}, {"from_charge": "−2", "to_charge": "−3", "above_valence_edge_in_hse06_ev": 4.5, "below_conduction_edge_in_hse06_ev": 0.79}, {"from_charge": "−3", "to_charge": "−2", "above_valence_edge_in_hse06_ev": 1.83, "below_conduction_edge_in_hse06_ev": 3.46}], "u_by_charge_in_hse06_ev": {"0": 0.66, "−1": 1.03, "−2": -0.42}, "gained_by_the_glass_itself_in_hse06_ev": 0.1, "gained_by_the_glass_itself_in_r2scan_ev": 0.4, "states_in_hse06": [{"charge": "+1", "unpaired_electrons": 2, "carriers": "on or beside the defect", "lowest_of_the_charges_tried_at_fermi_levels": "below 1.87 eV", "formation_energy_in_hse06_ev": 1.4, "formation_energy_in_r2scan_ev": 2.12, "correction_included_in_hse06_ev": 0.16, "bonds_of_the_added_N": "O at 1.27, Y at 2.56, Y at 2.86 Å", "new_bonds_between_anions": ["O62–N106 at 1.27 Å"], "atoms_with_most_spin": [{"atom": "N106", "spin": 1.31}, {"atom": "O62", "spin": 0.43, "from_the_added_atom_angstrom": 1.3, "bonds": "N at 1.27, Y at 2.25, Y at 2.38, Y at 2.65 Å"}], "other_minima": [{"uncorrected_energy_over_this_in_hse06_ev": 0.13, "unpaired_electrons": 0}, {"uncorrected_energy_over_this_in_hse06_ev": 0.23, "unpaired_electrons": 0}], "unpaired_electrons_tried_in_either_method": [0, 2], "starts": {"HSE06": 3, "r²SCAN": 27}, "largest_force_ev_per_angstrom": 0.037, "relaxed_positions_of_atoms_that_moved_over_0.15_angstrom": {"O1": [6.59, 1.19, 3.49], "O2": [4.38, 6.36, 10.03], "O6": [10.06, 7.07, 3.48], "O9": [6.62, 10.41, 5.41], "O11": [0.63, 10.43, 5.31], "O14": [2.06, 5.01, 3.11], "O15": [4.19, 10.91, 2.79], "O18": [9.76, 9.79, 2.9], "O19": [7.3, 6.24, 9.76], "O20": [11.17, 9.8, 8.66], "O21": [11.5, 8.02, 6.48], "O23": [10.6, 5.23, 0.64], "O24": [4.3, 7.58, 2.61], "O26": [9.99, 2.57, 0.62], "O28": [8.59, 0.72, 5.87], "O29": [8.6, 6.87, 6.37], "O32": [1.32, 8.3, 3.41], "O33": [3.21, 8.8, 5.74], "O34": [4.82, 5.54, 4.57], "O35": [1.31, 7.43, 0.74], "O37": [0.58, 1.4, 3.66], "O39": [7.2, 8.8, 0.35], "O41": [10.72, 4.39, 3.35], "O42": [9.66, 12.94, 3.48], "O47": [9.17, 9.69, 5.94], "O48": [10.41, 11.39, 0.39], "O49": [10.1, 8.27, 0.21], "O50": [6.97, 8.02, 3.23], "O56": [1.37, 11.06, 2.19], "O60": [2.77, 5.83, 6.43], "O61": [7.86, 5.9, 1.17], "O62": [5.76, 7.8, 6.47], "O63": [7.97, 9.48, 8.95], "Y64": [11.0, 1.14, 1.87], "Y65": [9.63, 8.44, 7.76], "Y66": [5.54, 9.37, 1.88], "Y67": [8.21, 11.34, 3.77], "Y68": [7.53, 8.43, 5.24], "Y73": [10.9, 8.87, 4.59], "Y74": [9.0, 4.09, 1.89], "Y75": [9.52, 5.38, 5.0], "Y79": [6.09, 5.92, 2.94], "Y88": [4.0, 7.05, 7.89], "Y91": [0.82, 5.98, 7.4], "Y92": [8.7, 7.99, 1.86], "Y95": [0.3, 5.9, 2.12], "Y96": [6.28, 8.24, 9.93], "Y100": [0.98, 3.33, 4.46], "Y101": [3.07, 6.84, 4.33], "Y105": [2.48, 10.22, 4.03], "N106": [6.43, 7.48, 7.5]}}, {"charge": "0", "unpaired_electrons": 1, "carriers": "on or beside the defect", "lowest_of_the_charges_tried_at_fermi_levels": "above 1.87 eV and below 2.53 eV", "formation_energy_in_hse06_ev": 3.26, "formation_energy_in_r2scan_ev": 3.25, "bonds_of_the_added_N": "O at 1.38, Y at 2.35, Y at 2.57, Y at 3.05 Å", "new_bonds_between_anions": ["O63–N106 at 1.38 Å"], "atoms_with_most_spin": [{"atom": "N106", "spin": 0.7}, {"atom": "O63", "spin": 0.2, "from_the_added_atom_angstrom": 1.4, "bonds": "N at 1.38, Y at 2.41, Y at 2.42, Y at 2.44, Y at 2.77 Å"}], "other_minima": [{"uncorrected_energy_over_this_in_hse06_ev": 0.07, "unpaired_electrons": 1}], "unpaired_electrons_tried_in_either_method": [1, 3], "starts": {"HSE06": 2, "r²SCAN": 33}, "largest_force_ev_per_angstrom": 0.021, "relaxed_positions_of_atoms_that_moved_over_0.15_angstrom": {"O1": [6.59, 1.18, 3.52], "O6": [10.14, 7.0, 3.43], "O9": [6.55, 10.48, 5.35], "O11": [0.4, 10.47, 5.38], "O14": [1.99, 4.76, 2.98], "O15": [4.11, 10.95, 2.83], "O18": [9.73, 9.77, 2.81], "O19": [7.32, 6.27, 9.69], "O21": [11.44, 7.95, 6.41], "O23": [10.61, 5.17, 0.6], "O24": [4.37, 7.57, 2.62], "O26": [9.98, 2.53, 0.58], "O28": [8.51, 0.66, 5.85], "O31": [-0.45, 1.75, 9.34], "O32": [1.21, 8.62, 3.3], "O34": [4.89, 5.47, 4.53], "O35": [1.3, 7.37, 0.74], "O37": [0.71, 1.17, 3.69], "O41": [10.68, 4.24, 3.34], "O42": [9.66, 12.92, 3.5], "O44": [4.53, 9.14, 8.62], "O46": [8.88, 0.08, 9.12], "O47": [9.06, 9.56, 5.86], "O48": [10.35, 11.4, 0.4], "O49": [10.06, 8.16, 0.17], "O50": [7.0, 7.98, 3.32], "O55": [9.36, 4.29, 9.41], "O56": [1.35, 11.11, 1.98], "O61": [7.87, 5.89, 1.13], "O63": [7.95, 9.38, 8.97], "Y64": [10.99, 1.11, 1.87], "Y65": [9.63, 8.29, 7.62], "Y68": [7.17, 8.29, 5.5], "Y69": [7.91, 11.25, 7.44], "Y73": [10.82, 8.88, 4.53], "Y74": [9.01, 4.06, 1.85], "Y75": [9.54, 5.36, 4.97], "Y79": [6.14, 5.88, 2.91], "Y92": [8.68, 7.96, 1.91], "Y95": [0.33, 5.8, 2.08], "Y96": [6.14, 8.18, 10.07], "Y100": [1.0, 3.25, 4.4], "Y101": [3.49, 7.18, 4.6], "Y105": [2.23, 10.54, 4.03], "N106": [7.12, 8.8, 8.02]}}, {"charge": "−1", "unpaired_electrons": 0, "carriers": "on or beside the defect", "lowest_of_the_charges_tried_at_fermi_levels": "above 2.53 eV and below 3.35 eV", "formation_energy_in_hse06_ev": 5.79, "formation_energy_in_r2scan_ev": 4.96, "correction_included_in_hse06_ev": 0.04, "bonds_of_the_added_N": "O at 1.51, Y at 2.34, Y at 2.39, Y at 2.41, Y at 2.44, Y at 2.98 Å", "new_bonds_between_anions": ["O63–N106 at 1.51 Å"], "other_minima": [{"uncorrected_energy_over_this_in_hse06_ev": 0.27, "unpaired_electrons": 0}], "unpaired_electrons_tried_in_either_method": [0, 2], "starts": {"HSE06": 2, "r²SCAN": 38}, "largest_force_ev_per_angstrom": 0.045, "relaxed_positions_of_atoms_that_moved_over_0.15_angstrom": {"O1": [6.62, 1.16, 3.52], "O6": [10.17, 6.97, 3.41], "O9": [6.5, 10.5, 5.31], "O11": [0.42, 10.45, 5.38], "O14": [2.0, 4.74, 2.99], "O15": [4.13, 10.95, 2.83], "O18": [9.78, 9.75, 2.79], "O21": [11.43, 7.96, 6.43], "O24": [4.4, 7.58, 2.61], "O28": [8.5, 0.62, 5.87], "O29": [8.45, 6.62, 6.43], "O32": [1.26, 8.6, 3.31], "O34": [4.86, 5.44, 4.5], "O35": [1.34, 7.36, 0.72], "O37": [0.71, 1.14, 3.71], "O41": [10.69, 4.2, 3.33], "O42": [9.67, 12.9, 3.53], "O44": [4.48, 9.11, 8.62], "O47": [9.08, 9.57, 5.75], "O49": [10.1, 8.12, 0.2], "O50": [7.03, 7.98, 3.35], "O55": [9.36, 4.28, 9.41], "O56": [1.36, 11.1, 1.99], "O61": [7.87, 5.88, 1.13], "O63": [8.06, 9.48, 9.07], "Y65": [9.54, 8.34, 7.67], "Y67": [8.18, 11.21, 3.9], "Y68": [7.19, 8.3, 5.57], "Y69": [7.84, 11.25, 7.53], "Y73": [10.84, 8.84, 4.54], "Y74": [9.0, 4.05, 1.85], "Y75": [9.55, 5.34, 4.96], "Y79": [6.15, 5.89, 2.92], "Y92": [8.7, 7.96, 1.91], "Y95": [0.36, 5.79, 2.05], "Y96": [6.25, 8.28, 9.93], "Y101": [3.5, 7.18, 4.6], "Y105": [2.25, 10.52, 4.04], "N106": [7.23, 8.97, 7.92]}}, {"charge": "−2", "unpaired_electrons": 1, "carriers": "on or beside the defect", "formation_energy_in_hse06_ev": 9.34, "formation_energy_in_r2scan_ev": 7.57, "correction_included_in_hse06_ev": 0.22, "bonds_of_the_added_N": "Y at 2.31, Y at 2.35, Y at 2.46, Y at 2.53, Y at 2.85 Å", "atoms_with_most_spin": [{"atom": "N106", "spin": 0.78}], "other_minima": [{"uncorrected_energy_over_this_in_hse06_ev": 0.06, "unpaired_electrons": 1}], "unpaired_electrons_tried_in_either_method": [1], "starts": {"HSE06": 3, "r²SCAN": 33}, "largest_force_ev_per_angstrom": 0.019, "relaxed_positions_of_atoms_that_moved_over_0.15_angstrom": {"O1": [6.6, 1.19, 3.52], "O2": [4.84, 6.43, 10.08], "O6": [10.09, 6.78, 3.52], "O9": [6.51, 10.45, 5.32], "O10": [1.86, 11.48, 8.31], "O11": [0.32, 10.43, 5.31], "O14": [1.74, 4.67, 2.96], "O15": [4.13, 11.01, 2.8], "O18": [9.73, 9.64, 2.92], "O19": [7.55, 6.27, 9.72], "O20": [11.26, 9.65, 8.71], "O21": [11.58, 8.0, 6.56], "O24": [4.37, 7.65, 2.49], "O28": [8.4, 0.57, 5.92], "O29": [8.49, 6.62, 6.56], "O30": [1.06, 4.02, 8.71], "O31": [-0.47, 1.7, 9.43], "O32": [1.01, 8.13, 3.19], "O33": [2.79, 9.2, 5.34], "O34": [4.62, 5.38, 4.3], "O35": [1.57, 7.43, 0.65], "O37": [0.76, 0.99, 3.75], "O40": [5.4, 5.22, 7.59], "O41": [10.27, 3.58, 3.73], "O42": [9.68, 12.64, 3.53], "O44": [3.35, 9.16, 8.08], "O45": [5.63, 11.7, 8.09], "O46": [8.9, 0.14, 9.1], "O47": [8.98, 9.46, 6.07], "O49": [10.38, 7.88, 0.43], "O50": [7.0, 7.97, 3.37], "O51": [7.67, 4.51, 3.84], "O53": [4.66, 9.09, 11.23], "O57": [2.28, 6.68, 8.98], "O59": [4.15, 12.23, 10.81], "O61": [7.85, 5.84, 1.18], "O62": [4.97, 7.89, 5.8], "O63": [8.2, 9.46, 9.22], "Y65": [9.64, 8.33, 7.85], "Y68": [7.12, 8.21, 5.64], "Y69": [7.73, 11.1, 7.56], "Y71": [4.7, 10.1, 6.5], "Y73": [10.8, 8.73, 4.62], "Y75": [9.48, 5.24, 5.05], "Y76": [1.4, 9.57, 7.05], "Y77": [3.65, 7.01, 0.49], "Y78": [10.54, 0.7, 5.25], "Y79": [6.09, 5.9, 2.92], "Y80": [0.77, 7.86, 10.05], "Y85": [4.29, 4.17, 6.04], "Y90": [3.15, 4.49, 9.47], "Y91": [0.93, 5.9, 7.36], "Y92": [8.71, 7.88, 2.0], "Y96": [6.5, 8.17, 10.01], "Y97": [3.41, 10.45, 9.81], "Y101": [3.32, 7.22, 4.47], "N106": [6.25, 8.67, 7.77]}}, {"charge": "−3", "unpaired_electrons": 0, "lowest_of_the_charges_tried_at_fermi_levels": "above 3.35 eV", "formation_energy_in_hse06_ev": 12.48, "formation_energy_in_r2scan_ev": 9.83, "correction_included_in_hse06_ev": 0.61, "bonds_of_the_added_N": "Y at 2.21, Y at 2.28, Y at 2.39, Y at 2.44, Y at 2.69 Å", "unpaired_electrons_tried_in_either_method": [0], "starts": {"HSE06": 1, "r²SCAN": 20}, "largest_force_ev_per_angstrom": 0.012, "relaxed_positions_of_atoms_that_moved_over_0.15_angstrom": {"O1": [6.58, 1.18, 3.52], "O2": [4.82, 6.35, 9.99], "O4": [3.64, 2.78, 8.1], "O6": [10.07, 6.77, 3.5], "O9": [6.48, 10.48, 5.35], "O10": [1.86, 11.5, 8.29], "O11": [0.27, 10.43, 5.28], "O12": [2.06, 4.79, 11.36], "O15": [4.12, 11.03, 2.79], "O18": [9.73, 9.64, 2.9], "O19": [7.57, 6.3, 9.69], "O20": [11.27, 9.67, 8.69], "O21": [11.58, 8.01, 6.54], "O24": [4.35, 7.66, 2.42], "O28": [8.35, 0.53, 5.94], "O29": [8.51, 6.61, 6.57], "O30": [1.04, 4.04, 8.72], "O31": [-0.45, 1.72, 9.44], "O32": [0.99, 8.09, 3.16], "O33": [2.73, 9.18, 5.29], "O34": [4.49, 5.27, 4.14], "O35": [1.59, 7.44, 0.61], "O37": [0.72, 0.99, 3.76], "O40": [5.51, 5.29, 7.38], "O41": [10.24, 3.56, 3.72], "O42": [9.65, 12.63, 3.55], "O44": [3.27, 9.13, 8.03], "O45": [5.51, 11.69, 8.15], "O47": [8.96, 9.43, 6.03], "O49": [10.4, 7.87, 0.44], "O50": [6.99, 8.01, 3.36], "O51": [7.63, 4.52, 3.85], "O53": [4.69, 9.11, 11.15], "O57": [2.29, 6.68, 8.97], "O59": [4.12, 12.26, 10.8], "O61": [7.84, 5.85, 1.17], "O62": [4.9, 7.81, 5.57], "O63": [8.34, 9.5, 9.29], "Y65": [9.66, 8.36, 7.84], "Y66": [5.57, 9.44, 1.9], "Y68": [7.05, 8.17, 5.72], "Y69": [7.59, 11.0, 7.58], "Y71": [4.64, 10.0, 6.42], "Y73": [10.77, 8.71, 4.6], "Y74": [8.92, 3.99, 1.97], "Y75": [9.46, 5.24, 5.04], "Y76": [1.37, 9.59, 7.02], "Y77": [3.68, 7.04, 0.4], "Y78": [10.49, 0.7, 5.28], "Y79": [6.05, 5.95, 2.92], "Y80": [0.8, 7.89, 10.01], "Y85": [4.28, 4.18, 5.97], "Y88": [4.33, 7.12, 7.72], "Y90": [3.13, 4.53, 9.49], "Y91": [0.94, 5.91, 7.35], "Y92": [8.69, 7.89, 1.99], "Y96": [6.55, 8.24, 9.87], "Y97": [3.47, 10.48, 9.73], "Y99": [5.2, 1.68, 9.37], "Y101": [3.23, 7.18, 4.37], "Y105": [2.17, 10.82, 4.03], "N106": [6.17, 8.73, 7.75]}}]}